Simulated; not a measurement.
{"formula": "Ti2NbMo", "space_group": "C2/m", "property": "Bader charges", "method": {"name": "r²SCAN, with Bader's analysis of the density", "program": "our DFT code", "known_error": "In our tests on over 100 crystals, our DFT code's and VASP's mean charges of an element differed by 0.01 e in the median, and by about 0.3 e at most, in perchlorates, where our DFT code's match a calculation with all the electrons."}, "notes": ["Sites are numbered by element in the order of the structure's list, and are given only where an element's atoms differ by 0.05 e or more.", "A Bader charge is not an oxidation state: in a salt it's usually smaller, and in an alloy it also counts how the atoms share the space.", "Our own script averages the atoms' charges, and gives any maximum of the density on a bond between two like atoms of a non-metal or metalloid to those atoms.", "Electrons between the atoms, as in an electride, count as an atom's unless the density has a maximum there.", "The remaining notes are on the crystal's structure and ground state.", "r²SCAN can give a metal moments that are too large, or that the real one lacks, and can choose the wrong order."], "structure": {"cell": {"a": 6.429, "b": 6.426, "c": 7.192, "beta": 114.24}, "sites": [["Ti", "4e", 0.25, 0.25, 0], ["Ti", "4i", 0.1219, 0, 0.264], ["Nb", "4i", 0.3737, 0, 0.7303], ["Mo", "4h", 0, 0.2501, 0.5]], "relaxed_in": "r²SCAN", "starting_structure": "a calculated one from the Alexandria database"}, "values": {"mean_charges_e": {"Ti": 0.66, "Nb": -0.31, "Mo": -1.02}, "charges_of_unlike_sites_e": {"Ti1": 0.5, "Ti2": 0.83}, "mean_basin_volumes_Å3": {"Ti": 13.6, "Nb": 19.9, "Mo": 20.5}}, "ground_state": {"method": "r²SCAN", "program": "our DFT code", "energy_above_hull_meV_per_atom": 47, "magnetic_order": "antiferromagnetic"}, "run_times": {"this_property": ["Our DFT code, r²SCAN single point with Bader charges (8 atoms, 700 k-points, spin-polarised): 2.1 min on 16 vCPUs (Intel Xeon)."]}}